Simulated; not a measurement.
{"formula": "RbK2CeCl6", "space_group": "P2_1/c", "property": "effective masses", "method": {"name": "r²SCAN+U without spin–orbit coupling or phonons, as the bare bands' conductivity masses, averaged over each edge's carriers at 300 K", "program": "The DFT code and BoltzTraP2 26.3.1"}, "notes": ["A carrier's mass is the harmonic mean over directions.", "The distance to the next band is the least at one k-point, among the states within 0.1 eV of the edge.", "A density-of-states mass is that of one band with both spins which would hold as many carriers.", "The moments are held in their order, which a real crystal may have lost at 300 K. Another order, even of nearly the same energy, can halve or double a heavy mass.", "Values are capped at 50 mₑ. A heavier mass is only rough, and the interpolation's noise can make it far too light.", "These masses can depend strongly on the U, and with the same U two codes differed by a quarter in one of our tests. Real carriers in such a crystal may hop as small polarons, which are left out.", "Coordinates of k are in the reciprocal axes of the conventional cell.", "The remaining notes are on the crystal's structure and ground state.", "In our tests on UO₂, CeO₂ and CeF₃, the gap in r²SCAN+U was about 1 to 3 eV too narrow (against the measured gaps in Chen and Kaltsoyannis, J. Phys. Chem. C 126, 11426, 2022; Lukens et al., Chemical Science, 2023; and Itoh et al., Journal of Luminescence, 2009).", "r²SCAN+U can choose the wrong magnetic order, or give one to a crystal that really has none."], "caution": "Some of these results are doubtful; see the notes after them.", "structure": {"cell": {"a": 7.584, "b": 8.233, "c": 12.934, "beta": 122.66}, "sites": [["Rb", "2a", 0, 0, 0], ["K", "4e", 0.2051, 0.0682, 0.7289], ["Ce", "2d", 0.5, 0, 0.5], ["Cl", "4e", 0.151, 0.1671, 0.4542], ["Cl", "4e", 0.2412, 0.7278, 0.4021], ["Cl", "4e", 0.415, 0.0883, 0.2707]], "relaxed_in": "r²SCAN+U (U = 1 eV on Ce)", "starting_structure": "a calculated one from the Alexandria database"}, "values": {"electron_mass_mₑ": "over 50", "electron_masses_by_direction_mₑ": {"along b": "over 50", "at 4° from a": "over 50", "at 4° from the normal to the ab plane": "over 50"}, "electron_density_of_states_mass_mₑ": 35, "effective_density_of_conduction_states_at_300_K_per_cm3": 5.2e+21, "conduction_bottom_at": "zone-boundary point k = (0, 0.5, 0.5)", "distance_to_the_next_conduction_band_of_its_spin_eV": 0.0, "distance_to_the_conduction_bottom_of_the_other_spin_eV": 0.83, "hole_mass_mₑ": "over 50", "hole_density_of_states_mass_mₑ": 24, "effective_density_of_valence_states_at_300_K_per_cm3": 2.9e+21, "valence_top_at": "Γ", "distance_to_the_next_valence_band_of_its_spin_eV": 0.0, "distance_to_the_valence_top_of_the_other_spin_eV": 2.26}, "ground_state": {"method": "r²SCAN+U", "program": "dft", "energy_above_hull_meV_per_atom": 34, "magnetic_order": "ferromagnetic", "kind_of_order_is_decided_in_this_method": false}, "notes_on_the_results": {"notes": ["Electrons, whose edge lies at the zone-boundary point k = (0, 0.5, 0.5): 740 mₑ along b, 970 at 4° from a and 1500 at 4° from the normal to the ab plane, with a harmonic mean of 990. Their density-of-states mass, that of one band with both spins which would hold as many carriers as all their valleys do, is 34.9 mₑ. Two bands of one spin meet at the edge, to within 5 meV. The other spin's edge lies about 0.83 eV higher.", "The valence band comes within 0.02 eV of its top at the zone-boundary point k = (0, 0.5, 0.5) too.", "Holes, whose edge lies at Γ: over 100000 mₑ in all directions. Their band comes within 0.02 eV of that edge at the zone-boundary point k = (0, 0.5, 0.5), where the gap counts as direct. Their density-of-states mass, that of one band with both spins which would hold as many carriers as all their valleys do, is 23.6 mₑ. Two bands of one spin meet at the edge, to within 5 meV. The other spin's edge lies about 2.26 eV lower.", "HSE06 puts the conduction bottom at zone-boundary point k = (0.5, 0, 0), so the electrons' masses may differ from these.", "HSE06 puts the valence top at zone-boundary point k = (0.5, 0, 0), so the holes' masses may differ from these.", "The gap of these bands, 2.18 eV, is well under HSE06's, 4.87, so their edges may be other states than the real ones, or have other shapes.", "The conduction band may be cerium's 4f, which r²SCAN misplaces.", "A check of the slopes at some points suggests that the interpolation makes the electrons about 10% too heavy.", "The remaining notes are on the crystal's structure and ground state.", "The magnetic order is undecided, since the lowest states are too close to rank with confidence. The spins lie 7.6 Å or more apart and hardly couple, so they would be paramagnetic at all but the lowest temperatures."], "on_the_method": {"known_error": "We have no test on magnets or on bands as narrow as its electrons' and holes', whose masses depend strongly on the functional and the U, and whose real carriers often hop as small polarons."}}, "run_times": {"this_property": ["r²SCAN+U single point with band energies, 4 runs (20 atoms, 64 k-points, spin-polarised): from 66 s (bands at 32 k-points) to 5.6 min (bands at 320 k-points) on 16 vCPUs (Intel Xeon), summing to 14 min.", "BoltzTraP2, band interpolation and Boltzmann transport (20 atoms, 8 bands, 32 irreducible k-points): 3 s on 4 vCPUs (AMD EPYC).", "Together these used 3.6 vCPU-hours."]}}